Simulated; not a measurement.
{"formula": "BaB4O6F2", "space_group": "P2_1/c", "property": "Bader charges", "method": {"name": "r²SCAN, with Bader's analysis of the density", "program": "our DFT code", "known_error": "In our tests on over 100 crystals, our DFT code's and VASP's mean charges of an element differed by 0.01 e in the median, and by about 0.3 e at most, in perchlorates, where our DFT code's match a calculation with all the electrons."}, "notes": ["A Bader charge is not an oxidation state: in a salt it's usually smaller, and in an alloy it also counts how the atoms share the space.", "Our own script averages the atoms' charges, and gives any maximum of the density on a bond between two like atoms of a non-metal or metalloid to those atoms.", "The remaining notes are on the crystal's structure and ground state.", "The gap in r²SCAN is typically 20 to 30% too narrow, by our tests."], "structure": {"cell": {"a": 6.647, "b": 7.743, "c": 13.03, "beta": 119.45}, "sites": [["Ba", "4e", 0.185, 0.1354, 0.2239], ["B", "4e", 0.1195, 0.2144, 0.945], ["B", "4e", 0.1939, 0.6805, 0.0222], ["B", "4e", 0.2617, 0.6813, 0.2236], ["B", "4e", 0.4629, 0.7164, 0.9369], ["O", "4e", 0.0366, 0.2032, 0.5177], ["O", "4e", 0.0568, 0.7129, 0.6781], ["O", "4e", 0.2562, 0.6838, 0.9353], ["O", "4e", 0.3332, 0.2076, 0.4604], ["O", "4e", 0.3467, 0.6631, 0.1389], ["O", "4e", 0.4543, 0.7498, 0.8317], ["F", "4e", 0.1753, 0.0369, 0.9833], ["F", "4e", 0.2066, 0.5116, 0.2498]], "relaxed_in": "r²SCAN", "starting_structure": "a calculated one from the Open Quantum Materials Database"}, "values": {"mean_charges_e": {"Ba": 1.73, "B": 2.45, "O": -1.63, "F": -0.87}, "mean_basin_volumes_Å3": {"Ba": 23.8, "B": 1.3, "O": 14.4, "F": 14.6}}, "ground_state": {"method": "r²SCAN", "program": "our DFT code", "energy_above_hull_meV_per_atom": 0, "magnetic_order": "none"}, "run_times": {"this_property": ["Our DFT code, r²SCAN single point with Bader charges (52 atoms, 72 k-points): 52 s on 16 vCPUs (AMD EPYC)."]}}